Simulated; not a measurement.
{"material": "amorphous Si₀.₇Be₀.₃O₁.₇ on monolayer MoS₂", "family": "amorphous insulators on monolayer channels", "design": {"channel": "MoS2", "host": "Si", "guest": "Be", "share": 0.3, "nitrogen": 0}, "what": "one cell of amorphous Si₀.₇Be₀.₃O₁.₇", "formula": "Be14O78Si32", "method": "Quenched from the melt with the learned potential PET-MAD, which also gave the vibrations, and relaxed with its cell in r²SCAN (our DFT code). The gap with vibrations is from one snapshot, so its difference from the gap at rest is noisy. A gap is at Γ. It passes over one filled level for every 20 anions, and up to as many empty ones that are spread over fewer than ten atoms. The optical permittivity is from r²SCAN in VASP.", "check_against_measurements": {"summary": "This method failed its check, against 20 barriers for holes by photoemission on MoS₂ and WS₂ of one or more layers. A change of insulator was 1.31 eV off (root mean square), where 0.5 was allowed and predicting no change gives 1.28. The values were 1.0 eV off, and the worst, one each of TiO₂ and ZnO, 2.5 eV. Three changes of channel on silica were 0.95 eV off, against 0.57. Six conduction edges by internal photoemission were from 0.4 eV too low to 1.4 eV too high. These figures are from before hydrogen was tethered to the anions in the melt. The channel's gap, which the barrier for electrons subtracts, is unchecked, as are the density, the permittivity and the bonds.", "properties": {}}, "caveats": ["By our own rule, a cell is partly crystallised if its cations' strongest Bragg peak is over half a perfect crystal's. Glassy ones have 0.15 to 0.4 of it, and some lie between.", "The hybrid's gaps of these glasses can miss those of real films by about 2 eV either way. Silica's is 9.9 eV against a measured 8.9 (Afanas'ev and Stesmans, 2000)."], "quench_ps": 13.8, "partly_crystallised": false, "density_g_cm3": 2.282, "optical_permittivity_zz": 2.264, "gap_ev": {"r2scan": 5.39, "hse06": 6.529, "dielectric_dependent_pbe0": 9.274, "dielectric_dependent_pbe0_with_vibrations": 8.975}, "cations": {"Be": {"anions_around": 3.286, "median_bond_angstrom": 1.569}, "Si": {"anions_around": 4.0, "median_bond_angstrom": 1.616}}, "largest_force_left_ev_angstrom": 0.053, "structure_from_learned_potential": {"lattice_angstrom": [[11.846, 0.0, 0.0], [0.0, 11.846, 0.0], [0.0, 0.0, 11.846]], "sites_fractional": [["O", 0.6837, 0.0466, 0.0941], ["O", 0.3312, 0.1763, 0.4898], ["O", 0.5204, 0.183, 0.3725], ["O", 0.3229, 0.3677, 0.0836], ["O", 0.9748, 0.343, 0.1356], ["O", 0.5701, 0.4102, 0.9914], ["O", 0.3932, 0.756, 0.0783], ["Si", 0.9218, 0.627, 0.6078], ["O", 0.6916, 0.4834, 0.1631], ["O", 0.8493, 0.8847, 0.4089], ["O", 0.5235, 0.2065, 0.6054], ["O", 0.6215, 0.8184, 0.39], ["O", 0.7301, 0.1755, 0.683], ["O", 0.5623, 0.8891, 0.184], ["Si", 0.2916, 0.4951, 0.0638], ["O", 0.3235, 0.3366, 0.6536], ["Si", 0.4785, 0.6217, 0.6393], ["Si", 0.399, 0.6938, 0.9561], ["O", 0.7552, 0.5396, 0.3692], ["Si", 0.0374, 0.3618, 0.2538], ["O", 0.3019, 0.1224, 0.0293], ["Si", 0.2026, 0.1243, 0.5107], ["Si", 0.3994, 0.1261, 0.3691], ["Be", 0.2354, 0.5097, 0.2842], ["Si", 0.7614, 0.1541, 0.1313], ["O", 0.1528, 0.4308, 0.2377], ["Si", 0.6061, 0.9414, 0.0649], ["O", 0.3998, 0.9254, 0.7785], ["O", 0.6733, 0.8389, 0.0038], ["Be", 0.9701, 0.2434, 0.0536], ["Be", 0.0529, 0.2208, 0.8801], ["Si", 0.064, 0.6126, 0.0285], ["O", 0.1644, 0.0663, 0.3933], ["O", 0.9769, 0.3193, 0.9167], ["Si", 0.184, 0.8902, 0.5686], ["Si", 0.0503, 0.2691, 0.6511], ["Be", 0.5628, 0.252, 0.4762], ["O", 0.8824, 0.5038, 0.5627], ["O", 0.2265, 0.4988, 0.7757], ["O", 0.2152, 0.7759, 0.2102], ["Si", 0.7011, 0.7537, 0.6738], ["O", 0.2061, 0.0228, 0.5997], ["Be", 0.4968, 0.9801, 0.8365], ["O", 0.8633, 0.121, 0.4902], ["Si", 0.967, 0.8225, 0.4416], ["O", 0.4691, 0.2162, 0.9953], ["Be", 0.4271, 0.0924, 0.9988], ["O", 0.1781, 0.9451, 0.9725], ["O", 0.9295, 0.7043, 0.4994], ["O", 0.4459, 0.5177, 0.7198], ["Si", 0.506, 0.3208, 0.9122], ["Si", 0.7189, 0.8916, 0.4506], ["O", 0.866, 0.4734, 0.7885], ["Be", 0.3482, 0.2486, 0.0527], ["Be", 0.3502, 0.879, 0.3899], ["O", 0.2028, 0.5602, 0.569], ["O", 0.8212, 0.6772, 0.6953], ["O", 0.0397, 0.6436, 0.1618], ["O", 0.2642, 0.8387, 0.4724], ["Si", 0.3314, 0.8154, 0.7508], ["O", 0.0845, 0.2346, 0.2898], ["O", 0.4999, 0.9832, 0.9819], ["Si", 0.1359, 0.525, 0.6769], ["Si", 0.9039, 0.432, 0.9217], ["O", 0.3739, 0.563, 0.9758], ["O", 0.0506, 0.8801, 0.5324], ["O", 0.7208, 0.8461, 0.579], ["O", 0.6825, 0.2654, 0.1181], ["Si", 0.654, 0.7478, 0.9049], ["Be", 0.2312, 0.5699, 0.4504], ["O", 0.4044, 0.7293, 0.6745], ["O", 0.3189, 0.4896, 0.3891], ["O", 0.4186, 0.7664, 0.2976], ["O", 0.9589, 0.5478, 0.9691], ["O", 0.1664, 0.5221, 0.0226], ["Si", 0.8042, 0.2092, 0.5772], ["O", 0.1652, 0.6187, 0.3494], ["O", 0.3153, 0.5769, 0.184], ["Be", 0.9106, 0.4242, 0.6669], ["O", 0.0569, 0.4074, 0.6696], ["Si", 0.1062, 0.7063, 0.2623], ["O", 0.2095, 0.8289, 0.6899], ["O", 0.4637, 0.5889, 0.5088], ["Si", 0.4508, 0.4787, 0.4267], ["O", 0.7095, 0.2448, 0.4726], ["O", 0.0315, 0.6164, 0.6898], ["O", 0.401, 0.9907, 0.3692], ["Si", 0.6563, 0.5454, 0.278], ["O", 0.094, 0.7272, 0.9655], ["Si", 0.7564, 0.128, 0.3982], ["O", 0.1167, 0.2256, 0.5432], ["O", 0.1483, 0.0525, 0.1703], ["Si", 0.3448, 0.4281, 0.7492], ["O", 0.0721, 0.1951, 0.7578], ["O", 0.4781, 0.3617, 0.4897], ["Si", 0.3355, 0.7164, 0.1942], ["O", 0.5854, 0.2844, 0.8082], ["O", 0.5373, 0.4919, 0.3231], ["O", 0.7866, 0.4057, 0.9799], ["O", 0.5672, 0.0677, 0.7846], ["O", 0.8741, 0.1569, 0.0626], ["O", 0.6729, 0.82, 0.788], ["O", 0.3105, 0.1713, 0.2706], ["O", 0.6115, 0.6553, 0.6507], ["Si", 0.5952, 0.1794, 0.7192], ["Be", 0.4049, 0.2765, 0.5736], ["O", 0.9554, 0.4134, 0.3524], ["Si", 0.6841, 0.391, 0.066], ["Be", 0.8067, 0.5923, 0.807], ["O", 0.0878, 0.1609, 0.9892], ["Be", 0.8647, 0.4819, 0.4067], ["O", 0.3864, 0.3655, 0.8633], ["O", 0.6802, 0.0204, 0.4324], ["Si", 0.5602, 0.7874, 0.2731], ["O", 0.7343, 0.6405, 0.8979], ["O", 0.7827, 0.1422, 0.2695], ["O", 0.6173, 0.6722, 0.2326], ["Si", 0.1733, 0.0636, 0.0355], ["Be", 0.1727, 0.8221, 0.9467], ["O", 0.9069, 0.2892, 0.6259], ["O", 0.0276, 0.7972, 0.3237], ["Si", 0.1743, 0.1362, 0.2745], ["O", 0.521, 0.712, 0.9027], ["O", 0.3012, 0.7572, 0.8778]]}, "structure_after_r2scan": {"lattice_angstrom": [[11.586, 0.222, -0.229], [0.222, 11.887, -0.229], [-0.229, -0.229, 12.022]], "sites_fractional": [["O", 0.6768, 0.0429, 0.1118], ["O", 0.3361, 0.1753, 0.4904], ["O", 0.5287, 0.179, 0.3798], ["O", 0.3226, 0.3744, 0.0724], ["O", 0.9653, 0.3215, 0.1399], ["O", 0.5749, 0.404, 0.9993], ["O", 0.3721, 0.7621, 0.0784], ["Si", 0.9226, 0.6309, 0.6112], ["O", 0.7002, 0.4735, 0.1722], ["O", 0.8399, 0.8829, 0.4184], ["O", 0.5297, 0.2103, 0.6093], ["O", 0.6163, 0.8218, 0.3859], ["O", 0.7403, 0.1656, 0.6877], ["O", 0.5582, 0.8791, 0.176], ["Si", 0.2916, 0.5024, 0.0544], ["O", 0.3242, 0.3382, 0.651], ["Si", 0.4781, 0.6153, 0.6358], ["Si", 0.3907, 0.6994, 0.9578], ["O", 0.7547, 0.5461, 0.3764], ["Si", 0.0364, 0.3632, 0.2503], ["O", 0.2997, 0.128, 0.0272], ["Si", 0.2067, 0.1245, 0.5087], ["Si", 0.4082, 0.1202, 0.3747], ["Be", 0.2312, 0.5089, 0.2714], ["Si", 0.7657, 0.1421, 0.1461], ["O", 0.1441, 0.4348, 0.2193], ["Si", 0.6056, 0.9382, 0.0673], ["O", 0.4021, 0.9186, 0.7789], ["O", 0.6817, 0.8411, 0.0029], ["Be", 0.9732, 0.2091, 0.0772], ["Be", 0.0572, 0.2311, 0.883], ["Si", 0.0562, 0.6241, 0.021], ["O", 0.1674, 0.0677, 0.3893], ["O", 0.9926, 0.3406, 0.898], ["Si", 0.1881, 0.8935, 0.5645], ["Si", 0.0608, 0.27, 0.6609], ["Be", 0.567, 0.2528, 0.4843], ["O", 0.8868, 0.5066, 0.5635], ["O", 0.2418, 0.5144, 0.7655], ["O", 0.2017, 0.7788, 0.2163], ["Si", 0.693, 0.7582, 0.6739], ["O", 0.2143, 0.0251, 0.5946], ["Be", 0.5035, 0.9767, 0.8298], ["O", 0.868, 0.1148, 0.4981], ["Si", 0.9626, 0.8205, 0.4455], ["O", 0.4669, 0.2151, 0.9854], ["Be", 0.4266, 0.0935, 0.994], ["O", 0.1766, 0.9496, 0.9695], ["O", 0.9329, 0.7072, 0.5078], ["O", 0.464, 0.5086, 0.7119], ["Si", 0.5131, 0.3176, 0.913], ["Si", 0.7091, 0.8936, 0.4578], ["O", 0.8572, 0.4774, 0.7818], ["Be", 0.3467, 0.2545, 0.041], ["Be", 0.3549, 0.877, 0.3922], ["O", 0.1858, 0.5467, 0.5549], ["O", 0.8201, 0.6846, 0.6963], ["O", 0.0301, 0.649, 0.1528], ["O", 0.271, 0.8381, 0.4723], ["Si", 0.3274, 0.8134, 0.7519], ["O", 0.098, 0.2449, 0.2972], ["O", 0.5026, 0.9842, 0.9778], ["Si", 0.1391, 0.5249, 0.6719], ["Si", 0.9025, 0.4401, 0.9133], ["O", 0.3754, 0.5682, 0.974], ["O", 0.0518, 0.8875, 0.5259], ["O", 0.707, 0.8502, 0.5834], ["O", 0.7014, 0.2594, 0.1124], ["Si", 0.6492, 0.7514, 0.9038], ["Be", 0.2201, 0.5563, 0.4409], ["O", 0.3961, 0.7161, 0.682], ["O", 0.3141, 0.4793, 0.3772], ["O", 0.4141, 0.7698, 0.2935], ["O", 0.9483, 0.5612, 0.9599], ["O", 0.1632, 0.5326, 0.0108], ["Si", 0.8112, 0.2049, 0.5869], ["O", 0.1604, 0.6165, 0.3413], ["O", 0.3116, 0.5805, 0.1786], ["Be", 0.9124, 0.4276, 0.6677], ["O", 0.0626, 0.4086, 0.6768], ["Si", 0.0955, 0.7055, 0.2596], ["O", 0.2057, 0.8346, 0.6847], ["O", 0.4517, 0.5848, 0.5064], ["Si", 0.4484, 0.4733, 0.4223], ["O", 0.7127, 0.2464, 0.4853], ["O", 0.0348, 0.6195, 0.6957], ["O", 0.4102, 0.9856, 0.3766], ["Si", 0.6554, 0.5411, 0.2814], ["O", 0.0856, 0.7386, 0.9664], ["Si", 0.7532, 0.1256, 0.4092], ["O", 0.1184, 0.225, 0.549], ["O", 0.1488, 0.0607, 0.1668], ["Si", 0.3568, 0.4314, 0.7437], ["O", 0.0905, 0.1973, 0.7646], ["O", 0.4784, 0.3611, 0.4899], ["Si", 0.3247, 0.7202, 0.1927], ["O", 0.5977, 0.2755, 0.8161], ["O", 0.5381, 0.4865, 0.3248], ["O", 0.7927, 0.407, 0.9792], ["O", 0.5693, 0.062, 0.776], ["O", 0.8849, 0.1203, 0.0892], ["O", 0.6565, 0.8215, 0.7886], ["O", 0.3194, 0.1633, 0.2737], ["O", 0.6103, 0.6565, 0.6419], ["Si", 0.6028, 0.1736, 0.7212], ["Be", 0.4065, 0.2772, 0.572], ["O", 0.9589, 0.4217, 0.3485], ["Si", 0.6975, 0.3859, 0.0684], ["Be", 0.8056, 0.5989, 0.8014], ["O", 0.077, 0.1636, 0.9912], ["Be", 0.8685, 0.4867, 0.4113], ["O", 0.3956, 0.3717, 0.8579], ["O", 0.6745, 0.0244, 0.4445], ["Si", 0.5563, 0.7854, 0.2685], ["O", 0.729, 0.6419, 0.89], ["O", 0.7777, 0.1411, 0.2837], ["O", 0.6096, 0.6644, 0.2322], ["Si", 0.1723, 0.0677, 0.0346], ["Be", 0.1677, 0.8263, 0.943], ["O", 0.9116, 0.2893, 0.6347], ["O", 0.0106, 0.7901, 0.3253], ["Si", 0.1808, 0.1379, 0.2763], ["O", 0.5146, 0.7214, 0.9128], ["O", 0.2914, 0.7619, 0.8751]]}, "run_times": ["r²SCAN and HSE06 on the channel in our DFT code, 2 runs (3 to 12 atoms): 8 to 30 s each on 16 vCPUs (AMD EPYC, Intel Xeon).", "melt, quench and vibrations of the glass with PET-MAD, 6 runs (124 atoms): 3,229 to 3,577 s each on 4 vCPUs (AMD EPYC).", "r²SCAN relaxation of the glass in our DFT code, 6 runs (124 atoms): 152 to 653 s each on 16 vCPUs (AMD EPYC).", "levels of the glass in our DFT code, once with HSE06 and twice with dielectric-dependent PBE0, 6 runs (124 atoms): 196 to 462 s each on 16 vCPUs (AMD EPYC, Intel Xeon).", "melt and quench of the film with PET-MAD, 16 runs (147 atoms): 2,085 to 3,299 s each on 4 vCPUs (AMD EPYC).", "relaxation of the sheet on the film with PET-MAD and D3, 16 runs (183 atoms): 360 to 866 s each on 4 vCPUs (AMD EPYC).", "r²SCAN+rVV10 relaxation of the stack in our DFT code, 16 runs (183 atoms): 58 to 315 s each on 16 vCPUs (AMD EPYC, Intel Xeon)."]}